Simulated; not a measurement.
{"formula": "CoNiZn6", "space_group": "I4/mmm", "property": "electric field gradients and quadrupole couplings", "method": {"name": "r²SCAN", "program": "our DFT code", "known_error": "In our tests on 74 crystals, none a known magnet or with a U, 83 quadrupole couplings lay typically 10% from the measured ones, but small ones can be far off, and in four salts with nearly degenerate d orbitals Fe's Mössbauer splittings were mostly 1.6 to 3 times too large."}, "notes": ["The gradients are for atoms at rest. Vzz is the tensor's principal value of largest size. A coupling is the size of eQVzz/h, for the isotope's tabulated quadrupole moment Q (Stone, IAEA, INDC(NDS)-0833, 2021). A site's number counts its element's sites in the structure's order.", "The gradient at Ni is less sure than the known error says. In our repeats of gradients over 0.3 × 10²¹ V/m² that passed our other checks, our DFT code's and VASP's sizes differed by over a quarter at 17 of 48 sites of Ni and 12 of 44 of Ir, against 4% of all others.", "The gradients are those of the magnetic state, whose order, uneven filling of the orbitals or slight distortion can give a site a gradient or an asymmetry that the structure's symmetry forbids. Where it makes a site's atoms differ, the largest is given. An NQR line leaves out the hyperfine field of that order, which would split it.", "The remaining notes are on the crystal's structure and ground state.", "r²SCAN puts the magnetic metals Cr, Fe and Co too low in energy beside many of their compounds, so one that has been made can seem unstable, most of all where that element is among its competing phases.", "r²SCAN can give a metal moments that are too large, or that the real one lacks, and can choose the wrong order."], "caution": "Some of these results are doubtful; see the notes after them.", "structure": {"cell": {"a": 4.225, "c": 11.549}, "sites": [["Co", "2a", 0, 0, 0], ["Ni", "2b", 0, 0, 0.5], ["Zn", "4e", 0, 0, 0.2511], ["Zn", "8g", 0, 0.5, 0.1145]], "relaxed_in": "r²SCAN", "starting_structure": "a calculated one from the Alexandria database"}, "values": {"sites": {"Co": {"Vzz_1e21_V_per_m2": 2.24, "asymmetry": 0.4, "Vzz_axis": "along c", "isotope": "59Co", "quadrupole_coupling_size_MHz": 22.8, "highest_NQR_line_MHz": 4.8}, "Ni": {"Vzz_1e21_V_per_m2": 1.73, "asymmetry": 0.08, "isotope": "61Ni", "quadrupole_coupling_size_MHz": 6.76, "highest_NQR_line_MHz": 3.39}, "Zn1": {"Vzz_1e21_V_per_m2": -2.75, "asymmetry": 0.02, "isotope": "67Zn", "quadrupole_coupling_size_MHz": 8.1, "highest_NQR_line_MHz": 2.43}, "Zn2": {"Vzz_1e21_V_per_m2": 0.51, "asymmetry": 0.86, "isotope": "67Zn", "quadrupole_coupling_size_MHz": 1.51, "highest_NQR_line_MHz": 0.408}}}, "ground_state": {"method": "r²SCAN", "program": "our DFT code", "energy_above_hull_meV_per_atom": 82, "magnetic_order": "antiferromagnetic"}, "notes_on_the_results": {"notes": ["By Löwdin's projections, Co's d orbitals hold 8.03 electrons, and dxy + dx²−y² − (dxz + dyz)/2 − dz² is +0.02, with z along the axis of Vzz. These counts move charge from anions to cations, so they compare only between sites with like neighbours, and to about 0.03 electron. A positive imbalance makes Vzz more positive, but uneven p orbitals, which aren't counted, often outweigh it.", "At Ni, Zn1 and Zn2, a coarser mesh of k-points may change the gradient by up to a quarter, or by 0.04 × 10²¹ V/m² where it is small.", "Where the asymmetry is near 1, Vzz's sign and axis say little.", "The remaining notes are on the crystal's structure and ground state.", "The crystal's relaxation moved far from the starting structure.", "The crystal's relaxation began in space group Fmmm with 8 atoms in the primitive cell, and ended within 0.03 Å of the higher symmetry of space group I4/mmm."]}, "run_times": {"this_property": ["Our DFT code, r²SCAN single point with electric field gradients, 2 runs (16 atoms, spin-polarised): 85 s (560 k-points) and 2.2 min (972 k-points) on 16 vCPUs (Intel Xeon).", "Our DFT code, r²SCAN single point (16 atoms, 432 k-points, spin-polarised): 6.6 min on 16 vCPUs (Intel Xeon).", "Together these used 2.7 vCPU-hours."]}}